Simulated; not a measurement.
{"formula": "Sc2Ni2Pd", "space_group": "P4/mbm", "property": "electric field gradients and quadrupole couplings", "method": {"name": "r²SCAN", "program": "our DFT code", "known_error": "In our tests on 74 crystals, 83 quadrupole couplings of various elements lay typically 10% from the measured ones, and within 25% four times in five, though small ones can be far off."}, "notes": ["The gradients are for atoms at rest. Vzz is the tensor's principal value of largest size. A coupling is the size of eQVzz/h, for the isotope's tabulated quadrupole moment Q (Stone, IAEA, INDC(NDS)-0833, 2021).", "The gradient at Pd is what is left of large parts that cancel. In our repeats of gradients over 0.3 × 10²¹ V/m² that passed our other checks, our DFT code's and VASP's sizes differed by over a quarter at 3 of 36 sites of Pd and 12 of 55 of Pt.", "The gradient at Ni is less sure than the known error says. In our repeats of gradients over 0.3 × 10²¹ V/m² that passed our other checks, our DFT code's and VASP's sizes differed by over a quarter at 17 of 48 sites of Ni and 12 of 44 of Ir, against 4% of all others."], "caution": "Some of these results are doubtful; see the notes after them.", "values": {"sites": {"Sc": {"Vzz_1e21_V_per_m2": 2.04, "asymmetry": 0.72, "Vzz_axis": "at right angles to c", "isotope": "45Sc", "quadrupole_coupling_size_MHz": 10.8, "highest_NQR_line_MHz": 2.19}, "Ni": {"Vzz_1e21_V_per_m2": 5.9, "asymmetry": 0.26, "isotope": "61Ni", "quadrupole_coupling_size_MHz": 23.1, "highest_NQR_line_MHz": 11.7}, "Pd": {"Vzz_1e21_V_per_m2": 7.33, "asymmetry": 0.0, "isotope": "105Pd", "quadrupole_coupling_size_MHz": 117, "highest_NQR_line_MHz": 35.1}}}, "structure": {"cell": {"a": 6.817, "c": 3.356}, "sites": [["Sc", "4g", 0.1794, 0.6794, 0], ["Ni", "4h", 0.3791, 0.8791, 0.5], ["Pd", "2b", 0, 0, 0.5]], "relaxed_in": "r²SCAN", "starting_structure": "a calculated one from the Alexandria database"}, "ground_state": {"method": "r²SCAN", "program": "our DFT code", "energy_above_hull_meV_per_atom": 94, "magnetic_order": "none"}, "notes_on_the_results": {"notes": ["At Ni and Pd, a coarser mesh of k-points may change the gradient by up to a quarter, or by 0.04 × 10²¹ V/m² where it is small."]}, "run_times": {"this_property": ["Our DFT code, r²SCAN single point with electric field gradients (10 atoms, 2,448 k-points): 12 s on 16 vCPUs (AMD EPYC).", "Our DFT code, r²SCAN single point with electric field gradients (10 atoms, 1,176 k-points): 69 s on 4 vCPUs (Intel Xeon).", "Together these used 7.8 vCPU-minutes."]}}